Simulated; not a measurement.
{"material": "Os on In₂AsP(110)", "family": "semiconductors under one contact", "design": {"semiconductor": "In2AsP", "face": "(110)", "contact": "Os"}, "name": "Os on In₂AsP(110)", "semiconductor": "In2AsP", "semiconductor_face": "(110)", "contact": "Os", "contact_structure": "hcp", "contact_space_group": "P6_3/mmc", "spin": "none, so any magnetic order is left out", "terminating_element": null, "segregated_element": null, "method": "Periodic cells of alternating semiconductor and contact, each with two interfaces and its own orientation of the contact, which takes the strain. The learned potential PET-MAD chose each cell's endings and arrangement. Our DFT code then relaxed all but the semiconductor's middle in r²SCAN (PAW, 480 eV). A barrier joins r²SCAN's Fermi level to the bulk's HSE06 band edges through the electrostatic potential in that middle, with spin–orbit coupling in the valence edge. It and the interface energy are means of the cell's two interfaces. The interface energy is against the bulk semiconductor and the strained contact, whose strain energy is the learned potential's, at the chemical potentials given, which are in the middle of any range that is left free, and against the pure element for any added atoms. That with no reservoir has each cell at the potentials that favour it least, of those that the two crystals allow with the difference between the two mixed elements held as given. A relaxation has settled once its forces are under 0.12 eV/Å and the next step promises under 0.03 eV, or once they are under 0.35 eV/Å and two steps have gained under 0.03 eV.", "check_against_measurements": {"summary": "The calculated electron barriers were compared with 84 published values, for cleanly laid metals and a few silicides on 16 semiconductors, and their difference between two semiconductors under one contact was 0.42 eV off (root mean square), or 0.38 eV without two partly finished cases. Diamond, SiC, GaN and ZnO were then set aside, as their barriers had been 0.6 to 1.2 eV off in separate checks of changing the contact, and on the other eleven it was 0.30 eV off, against 0.58 eV for predicting none, with barriers that were 0.16 eV too low on average, and nearly 0.4 eV on ZnS, ZnTe and CdTe. The difference between two contacts on one III–V crystal was worse than predicting none, and so was that between two nitrides or other such compounds on Si or Ge. On Ge, counting a later comparison, six of the seven contacts that were calculated under 0.35 eV measure 0.49 to 0.60. The ordered alloys, InAs, GaSb, AlSb, AlP, BP, BAs, BeTe, CdSe, the polar faces of CdS, compound contacts on any of these but Si and Ge, hole barriers, interface energies and the effect of changing the face are unchecked.", "properties": {"electron barrier": {"bar": "missed, with an error in a change of 0.42 eV, against a bar of 0.40 and 1.50 for predicting no change, once two partly finished cases are counted", "least_change_taken_as_resolved": "0.45 eV"}}, "failed": {"a barrier's change between two contacts on one III–V crystal": "an error in a change of 0.22 eV, against a bar of 0.40 and 0.17 for predicting no change", "a barrier's change between two nitrides or other such compounds on Si or Ge": "an error in a change of 0.36 eV, against a bar of 0.40 and 0.26 for predicting no change"}}, "notes": ["with one cell, the barrier is that of the arrangement found, and another search could give a different one", "arsenic's chemical potential is against its layers as r²SCAN relaxed them, which lie much further apart than in grey arsenic", "every interface is clean and at 0 K; the search lets the outer 3 to 4 Å of each crystal mix, which for a reactive metal can take up most or all of the contact, as that may be only 11 Å thick", "the search is short and can miss the lowest arrangement, and the barriers have no image lowering or band bending", "the k-mesh is shifted to leave out the zone's centre, so states at a band's very edge aren't sampled; a negative barrier means that the Fermi level lies in the band, and its size is rough", "VASP supplied the band edges' small steps from the k-mesh to the true extrema, and the spin–orbit shift", "the two mixed elements' chemical potentials differ as the energies of formation of InAs and InP do, or as nearly as the contact allows", "In₂AsP is an ordered crystal, which stands for the alloy with equal parts"], "caution": "Some of these results are doubtful; see the notes after them.", "electron_barrier_eV": -0.46, "hole_barrier_eV": 1.21, "hse06_band_gap_eV": 0.75, "interface_energy_J_per_m2": 1.35, "interface_energy_with_no_reservoir_J_per_m2": 1.44, "values_are": "means over the cells", "cells_without_a_result": 0, "barrier_standard_error_eV": 0.14, "barrier_standard_error_is": "from the 0.14 eV by which such a contact's cells usually scatter", "chemical_potentials_against_the_elements_eV": {"In": -0.37, "As": -0.39, "P": -0.37, "Os": 0.0}, "cells": [{"contact_face": "(0001)", "contact_strains_percent": [3.5, 1.2], "area_angstrom2": 102.0, "formula": "As26In52Os120P29", "electron_barrier_eV": -0.46, "hole_barrier_eV": 1.21, "interface_energy_J_per_m2": 1.35, "rough_electron_barriers_at_the_semiconductors_upper_and_lower_faces_from_the_field_in_its_middle_eV": [-0.4, -0.52], "k_mesh": [4, 2, 1], "largest_force_eV_per_angstrom": 0.037, "relaxation_settled": true, "thickest_mixed_layer_angstrom": 0.0, "contact_atoms": 120, "contact_atoms_over_3.6_angstrom_from_the_semiconductors": 90, "structure_from_the_learned_potential": {"lattice_angstrom": [[-8.496, 0.0, 0.0], [-4.248, -12.002, 0.0], [1.224, -3.661, 45.06]], "species": ["Os", "Os", "Os", "Os", "Os", "Os", "Os", "Os", "Os", "Os", "Os", "Os", "Os", "Os", "Os", "Os", "Os", "Os", "Os", "Os", "Os", "Os", "Os", "Os", "Os", "Os", "Os", "Os", "Os", "Os", "P", "P", "P", "P", "As", "As", "In", "In", "In", "In", "In", "In", "In", "In", "As", "As", "As", "As", "P", "P", "P", "P", "In", "In", "In", "In", "As", "As", "As", "As", "In", "In", "In", "In", "In", "P", "In", "P", "In", "P", "In", "P", "As", "As", "As", "As", "In", "In", "In", "In", "In", "P", "In", "P", "In", "P", "In", "P", "As", "As", "As", "As", "In", "In", "In", "In", "In", "P", "In", "P", "In", "P", "In", "P", "As", "In", "As", "In", "As", "As", "In", "In", "In", "In", "P", "In", "P", "In", "P", "P", "As", "As", "As", "As", "In", "In", "In", "In", "In", "In", "In", "In", "P", "P", "P", "P", "P", "Os", "Os", "Os", "Os", "Os", "Os", "Os", "Os", "Os", "Os", "Os", "Os", "Os", "Os", "Os", "Os", "Os", "Os", "Os", "Os", "Os", "Os", "Os", "Os", "Os", "Os", "Os", "Os", "Os", "Os", "Os", "Os", "Os", "Os", "Os", "Os", "Os", "Os", "Os", "Os", "Os", "Os", "Os", "Os", "Os", "Os", "Os", "Os", "Os", "Os", "Os", "Os", "Os", "Os", "Os", "Os", "Os", "Os", "Os", "Os", "Os", "Os", "Os", "Os", "Os", "Os", "Os", "Os", "Os", "Os", "Os", "Os", "Os", "Os", "Os", "Os", "Os", "Os", "Os", "Os", "Os", "Os", "Os", "Os", "Os", "Os", "Os", "Os", "Os", "Os"], "cartesian_positions_angstrom": [[-6.346, -8.593, -16.181], [-2.1, -1.407, -16.177], [-7.765, -6.187, -16.159], [-4.929, -6.184, -16.154], [-7.757, -1.401, -16.155], [-4.94, -1.4, -16.153], [-4.934, -10.979, -16.154], [-7.76, -10.977, -16.153], [-3.526, -3.775, -16.138], [-10.597, -6.204, -16.136], [-9.168, -3.776, -16.137], [-10.596, -10.987, -16.13], [-6.345, -3.786, -16.114], [-3.503, -8.591, -16.117], [-9.194, -8.591, -16.114], [-0.756, -0.575, -14.081], [-6.352, -0.593, -14.077], [-9.177, -5.42, -14.071], [-7.74, -7.784, -14.074], [-3.443, -0.566, -14.08], [-4.948, -7.783, -14.073], [-3.513, -5.411, -14.054], [-6.354, -5.427, -14.047], [-11.966, -10.209, -14.036], [-9.227, -10.213, -14.034], [-6.345, -10.261, -14.016], [-2.094, -2.989, -14.012], [-7.762, -2.966, -13.954], [-10.597, -7.826, -13.956], [-4.923, -2.966, -13.938], [-3.478, -3.826, -12.279], [-6.344, -3.89, -12.257], [-6.348, -11.814, -12.25], [-10.599, -9.54, -12.221], [-6.346, -8.636, -12.218], [-9.189, -3.853, -12.119], [-8.885, -6.829, -11.792], [-3.847, -6.776, -11.785], [-4.834, -0.598, -11.783], [-7.866, -0.587, -11.776], [-2.163, -3.049, -9.766], [-6.38, -3.206, -9.632], [-10.609, -9.205, -9.587], [-6.353, -8.897, -9.498], [-8.45, -1.584, -9.449], [-4.318, -1.576, -9.444], [-4.129, -7.515, -9.353], [-8.581, -7.533, -9.347], [-2.126, -4.407, -7.523], [-6.359, -10.507, -7.503], [-6.372, -4.541, -7.453], [-10.615, -10.549, -7.434], [-4.243, -11.957, -7.4], [-8.484, -11.945, -7.392], [-8.547, -5.863, -7.333], [-4.198, -5.86, -7.327], [-8.496, -7.501, -5.309], [-4.248, -7.501, -5.309], [-4.248, -1.5, -5.309], [-8.496, -1.5, -5.309], [-10.62, -9.049, -5.309], [-6.372, -9.049, -5.309], [-6.372, -3.048, -5.309], [-2.124, -3.048, -5.309], [-8.496, -5.954, -3.186], [-10.62, -10.502, -3.186], [-4.248, -5.954, -3.186], [-6.372, -10.502, -3.186], [-8.496, -11.955, -3.186], [-6.372, -4.501, -3.186], [-4.248, -11.955, -3.186], [-2.124, -4.501, -3.186], [-8.496, -7.501, -1.062], [-4.248, -7.501, -1.062], [-4.248, -1.5, -1.062], [-8.496, -1.5, -1.062], [-10.62, -9.049, -1.062], [-6.372, -9.049, -1.062], [-6.372, -3.048, -1.062], [-2.124, -3.048, -1.062], [-8.496, -5.954, 1.062], [-10.62, -10.502, 1.062], [-4.248, -5.954, 1.062], [-6.372, -10.502, 1.062], [-8.496, -11.955, 1.062], [-6.372, -4.501, 1.062], [-4.248, -11.955, 1.062], [-2.124, -4.501, 1.062], [-8.496, -7.501, 3.186], [-4.248, -7.501, 3.186], [-4.248, -1.5, 3.186], [-8.496, -1.5, 3.186], [-10.62, -9.049, 3.186], [-6.372, -9.049, 3.186], [-6.372, -3.048, 3.186], [-2.124, -3.048, 3.186], [-8.496, -5.954, 5.309], [-10.62, -10.502, 5.309], [-4.248, -5.954, 5.309], [-6.372, -10.502, 5.309], [-8.496, -11.955, 5.309], [-6.372, -4.501, 5.309], [-4.248, -11.955, 5.309], [-2.124, -4.501, 5.309], [-4.245, -7.563, 7.391], [-2.132, -3.02, 7.403], [-8.496, -7.557, 7.41], [-6.382, -3.03, 7.42], [-4.254, -1.492, 7.43], [-8.507, -1.489, 7.445], [-10.622, -9.098, 7.446], [-6.369, -9.112, 7.481], [-4.213, -5.897, 9.37], [-8.557, -5.877, 9.388], [-6.372, -4.566, 9.514], [-8.479, -11.954, 9.531], [-2.146, -4.431, 9.576], [-0.025, -0.02, 9.606], [-10.638, -10.588, 9.602], [-6.371, -10.514, 9.716], [-4.247, -7.525, 11.406], [-8.658, -7.446, 11.46], [-4.251, -1.611, 11.562], [-8.382, -1.793, 11.6], [-10.678, -9.116, 11.68], [-6.213, -3.347, 11.755], [-6.471, -8.877, 11.753], [-2.131, -3.137, 11.839], [-3.92, -6.673, 13.789], [-8.898, -6.434, 13.814], [-4.97, -0.626, 13.838], [-8.04, -0.628, 13.855], [-5.548, -4.075, 14.291], [-2.152, -4.043, 14.307], [-10.759, -9.245, 14.322], [-6.527, -11.488, 14.349], [-6.516, -8.279, 14.334], [-3.764, -4.966, 15.865], [-10.765, -7.479, 15.979], [-6.533, -9.83, 16.052], [-9.322, -4.991, 16.046], [-5.169, -2.597, 16.082], [-6.531, -0.245, 16.108], [-3.681, -9.858, 16.095], [-7.89, -7.47, 16.1], [-5.166, -7.48, 16.096], [-9.379, -9.863, 16.104], [-2.264, -2.602, 16.113], [-0.9, -0.255, 16.128], [-3.666, -0.248, 16.136], [-6.609, -5.018, 16.117], [-7.969, -2.613, 16.159], [-3.681, -6.614, 18.112], [-2.316, -4.253, 18.152], [-10.787, -9.038, 18.154], [-9.388, -6.642, 18.15], [-5.116, -4.252, 18.158], [-6.54, -1.84, 18.188], [-12.199, -11.455, 18.195], [-5.122, -9.067, 18.186], [-9.372, -11.457, 18.202], [-7.948, -9.063, 18.193], [-6.534, -6.652, 18.193], [-3.716, -1.859, 18.208], [-7.974, -4.25, 18.207], [-0.869, -1.85, 18.218], [-6.534, -11.449, 18.257], [-6.538, -0.248, 20.354], [-0.866, -0.246, 20.359], [-7.951, -2.646, 20.361], [-3.713, -0.25, 20.353], [-2.294, -2.658, 20.345], [-9.388, -5.049, 20.327], [-5.127, -2.654, 20.343], [-3.708, -5.048, 20.318], [-10.793, -7.439, 20.318], [-6.532, -5.045, 20.333], [-5.1, -7.442, 20.323], [-3.698, -9.843, 20.34], [-7.964, -7.444, 20.327], [-6.536, -9.837, 20.349], [-9.378, -9.84, 20.34], [-6.536, -1.852, 22.486], [-0.878, -1.854, 22.487], [-7.959, -4.259, 22.477], [-3.71, -1.855, 22.482], [-2.296, -4.257, 22.479], [-9.375, -6.652, 22.471], [-5.122, -4.256, 22.478], [-3.705, -6.65, 22.471], [-10.788, -9.046, 22.477], [-6.536, -6.654, 22.466], [-5.118, -9.048, 22.477], [-12.2, -11.449, 22.487], [-7.959, -9.048, 22.479], [-6.54, -11.45, 22.488], [-9.373, -11.449, 22.484], [-6.536, -0.245, 24.625], [-0.875, -0.244, 24.623], [-7.952, -2.65, 24.62], [-3.71, -0.246, 24.623], [-2.296, -2.649, 24.621], [-9.373, -5.05, 24.622], [-5.123, -2.649, 24.624], [-3.709, -5.051, 24.622], [-10.789, -7.446, 24.618], [-6.539, -5.053, 24.619], [-5.122, -7.446, 24.615], [-3.705, -9.845, 24.625], [-7.952, -7.445, 24.616], [-6.54, -9.845, 24.623], [-9.372, -9.846, 24.623], [-6.536, -1.849, 26.761], [-0.876, -1.854, 26.752], [-7.951, -4.254, 26.758], [-3.712, -1.848, 26.762], [-2.299, -4.252, 26.759], [-9.372, -6.664, 26.759], [-5.125, -4.252, 26.759], [-3.714, -6.66, 26.768], [-10.785, -9.049, 26.762], [-6.533, -6.661, 26.767], [-5.124, -9.045, 26.757], [-12.194, -11.453, 26.764], [-7.96, -9.049, 26.76], [-6.55, -11.455, 26.763], [-9.372, -11.455, 26.769]]}, "structure_relaxed_in_r2scan": {"lattice_angstrom": [[-8.496, 0.0, 0.0], [-4.248, -12.002, 0.0], [1.214, -3.617, 45.006]], "species": ["Os", "Os", "Os", "Os", "Os", "Os", "Os", "Os", "Os", "Os", "Os", "Os", "Os", "Os", "Os", "Os", "Os", "Os", "Os", "Os", "Os", "Os", "Os", "Os", "Os", "Os", "Os", "Os", "Os", "Os", "P", "P", "P", "P", "As", "As", "In", "In", "In", "In", "In", "In", "In", "In", "As", "As", "As", "As", "P", "P", "P", "P", "In", "In", "In", "In", "As", "As", "As", "As", "In", "In", "In", "In", "In", "P", "In", "P", "In", "P", "In", "P", "As", "As", "As", "As", "In", "In", "In", "In", "In", "P", "In", "P", "In", "P", "In", "P", "As", "As", "As", "As", "In", "In", "In", "In", "In", "P", "In", "P", "In", "P", "In", "P", "As", "In", "As", "In", "As", "As", "In", "In", "In", "In", "P", "In", "P", "In", "P", "P", "As", "As", "As", "As", "In", "In", "In", "In", "In", "In", "In", "In", "P", "P", "P", "P", "P", "Os", "Os", "Os", "Os", "Os", "Os", "Os", "Os", "Os", "Os", "Os", "Os", "Os", "Os", "Os", "Os", "Os", "Os", "Os", "Os", "Os", "Os", "Os", "Os", "Os", "Os", "Os", "Os", "Os", "Os", "Os", "Os", "Os", "Os", "Os", "Os", "Os", "Os", "Os", "Os", "Os", "Os", "Os", "Os", "Os", "Os", "Os", "Os", "Os", "Os", "Os", "Os", "Os", "Os", "Os", "Os", "Os", "Os", "Os", "Os", "Os", "Os", "Os", "Os", "Os", "Os", "Os", "Os", "Os", "Os", "Os", "Os", "Os", "Os", "Os", "Os", "Os", "Os", "Os", "Os", "Os", "Os", "Os", "Os", "Os", "Os", "Os", "Os", "Os", "Os"], "cartesian_positions_angstrom": [[-6.338, -8.622, -16.186], [-2.095, -1.436, -16.167], [-7.75, -6.206, -16.153], [-4.926, -6.206, -16.143], [-7.749, -1.439, -16.145], [-4.934, -1.434, -16.146], [-4.916, -11.006, -16.158], [-7.765, -11.007, -16.156], [-3.514, -3.817, -16.145], [-10.586, -6.222, -16.142], [-9.161, -3.819, -16.143], [-10.59, -11.015, -16.141], [-6.334, -3.828, -16.12], [-3.509, -8.626, -16.116], [-9.17, -8.627, -16.115], [-0.743, -0.593, -14.105], [-6.342, -0.618, -14.085], [-9.169, -5.437, -14.084], [-7.725, -7.81, -14.078], [-3.441, -0.588, -14.098], [-4.947, -7.814, -14.079], [-3.499, -5.429, -14.064], [-6.344, -5.439, -14.055], [-11.95, -10.23, -14.045], [-9.227, -10.239, -14.046], [-6.339, -10.28, -14.031], [-2.082, -3.018, -14.009], [-7.743, -3.008, -13.946], [-10.582, -7.858, -13.956], [-4.926, -3.004, -13.922], [-3.463, -3.827, -12.298], [-6.338, -3.922, -12.273], [-6.339, -11.833, -12.27], [-10.592, -9.572, -12.235], [-6.34, -8.681, -12.223], [-9.188, -3.852, -12.128], [-8.846, -6.836, -11.826], [-3.886, -6.786, -11.819], [-4.839, -0.568, -11.814], [-7.856, -0.555, -11.806], [-2.214, -3.053, -9.802], [-6.402, -3.173, -9.619], [-10.611, -9.177, -9.575], [-6.358, -8.924, -9.497], [-8.493, -1.563, -9.497], [-4.344, -1.53, -9.47], [-4.15, -7.503, -9.381], [-8.57, -7.514, -9.379], [-2.132, -4.387, -7.509], [-6.361, -10.509, -7.463], [-6.376, -4.532, -7.433], [-10.624, -10.538, -7.412], [-4.24, -11.968, -7.435], [-8.494, -11.937, -7.41], [-8.556, -5.86, -7.357], [-4.197, -5.861, -7.35], [-8.496, -7.501, -5.309], [-4.248, -7.501, -5.309], [-4.248, -1.5, -5.309], [-8.496, -1.5, -5.309], [-10.62, -9.049, -5.309], [-6.372, -9.049, -5.309], [-6.372, -3.048, -5.309], [-2.124, -3.048, -5.309], [-8.496, -5.954, -3.186], [-10.62, -10.502, -3.186], [-4.248, -5.954, -3.186], [-6.372, -10.502, -3.186], [-8.496, -11.955, -3.186], [-6.372, -4.501, -3.186], [-4.248, -11.955, -3.186], [-2.124, -4.501, -3.186], [-8.496, -7.501, -1.062], [-4.248, -7.501, -1.062], [-4.248, -1.5, -1.062], [-8.496, -1.5, -1.062], [-10.62, -9.049, -1.062], [-6.372, -9.049, -1.062], [-6.372, -3.048, -1.062], [-2.124, -3.048, -1.062], [-8.496, -5.954, 1.062], [-10.62, -10.502, 1.062], [-4.248, -5.954, 1.062], [-6.372, -10.502, 1.062], [-8.496, -11.955, 1.062], [-6.372, -4.501, 1.062], [-4.248, -11.955, 1.062], [-2.124, -4.501, 1.062], [-8.496, -7.501, 3.186], [-4.248, -7.501, 3.186], [-4.248, -1.5, 3.186], [-8.496, -1.5, 3.186], [-10.62, -9.049, 3.186], [-6.372, -9.049, 3.186], [-6.372, -3.048, 3.186], [-2.124, -3.048, 3.186], [-8.496, -5.954, 5.309], [-10.62, -10.502, 5.309], [-4.248, -5.954, 5.309], [-6.372, -10.502, 5.309], [-8.496, -11.955, 5.309], [-6.372, -4.501, 5.309], [-4.248, -11.955, 5.309], [-2.124, -4.501, 5.309], [-4.244, -7.563, 7.384], [-2.132, -3.02, 7.422], [-8.5, -7.553, 7.404], [-6.378, -3.026, 7.436], [-4.252, -1.484, 7.431], [-8.505, -1.484, 7.439], [-10.62, -9.1, 7.466], [-6.371, -9.107, 7.498], [-4.211, -5.922, 9.404], [-8.555, -5.895, 9.423], [-6.369, -4.574, 9.488], [-8.481, -11.965, 9.574], [-2.147, -4.442, 9.561], [-0.021, -0.025, 9.634], [-10.634, -10.582, 9.599], [-6.37, -10.514, 9.697], [-4.268, -7.53, 11.452], [-8.628, -7.44, 11.511], [-4.244, -1.61, 11.606], [-8.375, -1.802, 11.606], [-10.67, -9.098, 11.689], [-6.195, -3.367, 11.75], [-6.47, -8.938, 11.803], [-2.125, -3.158, 11.856], [-3.916, -6.702, 13.836], [-8.889, -6.439, 13.871], [-4.967, -0.7, 13.904], [-8.051, -0.726, 13.904], [-5.545, -4.064, 14.328], [-2.157, -4.006, 14.347], [-10.752, -9.274, 14.338], [-6.518, -11.443, 14.374], [-6.514, -8.284, 14.389], [-3.746, -4.957, 15.862], [-10.755, -7.488, 15.992], [-6.538, -9.818, 16.095], [-9.35, -4.981, 16.072], [-5.178, -2.602, 16.122], [-6.542, -0.246, 16.142], [-3.664, -9.84, 16.124], [-7.885, -7.475, 16.146], [-5.171, -7.478, 16.138], [-9.398, -9.849, 16.136], [-2.261, -2.602, 16.156], [-0.897, -0.25, 16.148], [-3.666, -0.227, 16.16], [-6.596, -5.01, 16.136], [-7.968, -2.606, 16.17], [-3.683, -6.608, 18.14], [-2.318, -4.239, 18.179], [-10.784, -9.033, 18.188], [-9.393, -6.632, 18.178], [-5.122, -4.244, 18.18], [-6.549, -1.841, 18.214], [-12.211, -11.43, 18.208], [-5.109, -9.058, 18.212], [-9.362, -11.435, 18.219], [-7.963, -9.061, 18.224], [-6.532, -6.627, 18.231], [-3.709, -1.85, 18.222], [-7.971, -4.235, 18.207], [-0.865, -1.843, 18.242], [-6.533, -11.445, 18.273], [-6.545, -0.242, 20.327], [-0.872, -0.238, 20.335], [-7.952, -2.649, 20.349], [-3.712, -0.243, 20.34], [-2.295, -2.658, 20.343], [-9.388, -5.038, 20.312], [-5.128, -2.65, 20.338], [-3.712, -5.044, 20.303], [-10.796, -7.436, 20.3], [-6.533, -5.032, 20.324], [-5.1, -7.435, 20.316], [-3.694, -9.838, 20.339], [-7.966, -7.433, 20.309], [-6.536, -9.834, 20.337], [-9.383, -9.841, 20.336], [-6.54, -1.83, 22.474], [-0.878, -1.835, 22.482], [-7.959, -4.241, 22.469], [-3.709, -1.832, 22.464], [-2.296, -4.238, 22.476], [-9.377, -6.633, 22.467], [-5.126, -4.24, 22.474], [-3.705, -6.634, 22.472], [-10.787, -9.028, 22.474], [-6.54, -6.634, 22.466], [-5.117, -9.028, 22.461], [-12.202, -11.432, 22.478], [-7.962, -9.027, 22.461], [-6.54, -11.432, 22.483], [-9.374, -11.433, 22.475], [-6.537, -0.237, 24.6], [-0.879, -0.238, 24.592], [-7.952, -2.644, 24.599], [-3.709, -0.237, 24.601], [-2.298, -2.646, 24.598], [-9.377, -5.043, 24.605], [-5.125, -2.647, 24.594], [-3.711, -5.042, 24.595], [-10.788, -7.441, 24.594], [-6.536, -5.045, 24.604], [-5.122, -7.441, 24.592], [-3.707, -9.843, 24.614], [-7.956, -7.441, 24.592], [-6.541, -9.842, 24.6], [-9.371, -9.845, 24.608], [-6.537, -1.829, 26.733], [-0.876, -1.839, 26.735], [-7.951, -4.236, 26.733], [-3.717, -1.833, 26.736], [-2.302, -4.233, 26.74], [-9.372, -6.646, 26.747], [-5.125, -4.234, 26.742], [-3.714, -6.64, 26.755], [-10.785, -9.035, 26.733], [-6.533, -6.643, 26.751], [-5.124, -9.031, 26.718], [-12.196, -11.435, 26.746], [-7.961, -9.032, 26.728], [-6.546, -11.436, 26.752], [-9.372, -11.442, 26.762]]}}], "notes_on_the_results": {"notes": ["at electron barriers under 0.10 eV the Fermi level is inside r²SCAN's own conduction band, whose electrons may hold the barrier up", "the search could add or remove atoms at the chemical potentials given, as if from a reservoir, and the interface energy includes what that gained; had the two crystals been their only source, with pure elements left over or the alloy's proportions shifted, the same cells would give 1.44 J/m², or less if those elements reacted in turn"]}, "run_times": ["structure search with the learned potential PET-MAD, 3 runs (168 to 227 atoms): 1,031 to 1,400 s each on 16 vCPUs (AMD EPYC, Intel Xeon).", "r²SCAN relaxation in our DFT code (227 atoms): 498 s on 60 vCPUs (Intel Xeon).", "r²SCAN single point in our DFT code (227 atoms): 1,252 s on 60 vCPUs (Intel Xeon)."]}